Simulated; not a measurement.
{"formula": "Ba2Sc2O5", "space_group": "Pnma", "property": "relaxed structure and formation energy", "method": {"name": "r²SCAN", "program": "dft", "known_error": "On oxides and halides in our tests, it missed measured formation enthalpies by 0.07 eV per atom and volumes by 1% on average. Its competing phases and elements may have used any of our builds. Put on one zero, their energies agreed within 0.13 meV per atom in nine of ten, but about one magnetic run in fifty ended in another state."}, "notes": ["A learned potential took the relaxation's first steps, and DFT finished it. No distortion of lower symmetry was looked for, except any that an order of spins or orbitals brings, so the crystal may be unstable against one.", "The hull is built from a list of measured and predicted phases of these elements, in the same method. Most of those were relaxed by a learned potential and then loosely by DFT, which in a few left the potential's cell as it was.", "In our tests the cohesive energies of 22 transition metals missed by 0.4 eV per atom on average, and a compound carries its elements' errors in proportion.", "A label such as Sc1 counts that element's sites, in the structure's order.", "The formation energy is relative to bcc Ba, hcp Sc (ferromagnetic in r²SCAN, unlike the real metal; the moments lower that metal by about 40 meV per Sc atom) and O₂ molecules.", "The relaxed crystal is itself among the listed phases, one from the Materials Project.", "The gap in r²SCAN is typically 20 to 30% too narrow, by our tests."], "values": {"formation_energy_eV_per_atom": -3.408, "energy_above_hull_meV_per_atom": 33, "cohesive_energy_eV_per_atom": 6.33, "band_gap_eV": 3.17, "gap_is_direct": true, "least_direct_gap_eV": 3.17, "density_g_per_cm3": 5.03, "volume_Å3_per_atom": 16.31, "magnetic_order": "none", "dimensions_of_bonding": 3, "is_polar": false, "nearest_neighbours_Å": {"Sc–O": 1.97, "Ba–O": 2.68}, "neighbours": {"Ba": "8 O at 2.68 to 3.08 Å [1 more O at 3.44 Å]", "Sc1": "6 O (2 at 2.12, 2 at 2.13 and 2 at 2.26 Å) [ScO₆ octahedron, angles 87 to 93°]", "Sc2": "4 O (1 at 1.97, 1 at 1.98 and 2 at 1.99 Å) [ScO₄, with angles of 102, 104, 107 and 136°]", "O1": "2 Sc at 1.97 and 1.98 Å (139° apart) and 2 Ba at 2.68 Å", "O2": "2 Sc at 1.99 and 2.26 Å (150° apart) and 3 Ba (1 at 2.69, 1 at 2.94 and 1 at 3.08 Å)", "O3": "2 Sc at 2.12 and 2.13 Å (173° apart) and 4 Ba at 2.72 to 2.81 Å"}, "shortest_distances_of_other_pairs_Å": {"Ba–Sc": 3.44, "Ba–Ba": 3.56, "Sc–Sc": 3.7}, "lowest_mixture_of_other_formulas": [{"formula": "Ba3Sc4O9", "space_group": "R-3", "share_of_atoms": 0.593, "formation_energy_eV_per_atom": -3.522, "structure_is_by_analogy": true}, {"formula": "Ba3Sc2O6", "space_group": "I4/mmm", "share_of_atoms": 0.407, "formation_energy_eV_per_atom": -3.325, "structure_is_from": "OQMD"}], "energy_above_that_mixture_meV_per_atom": 33}, "structure": {"cell": {"a": 5.934, "b": 16.324, "c": 6.063}, "sites": [["Ba", "8d", 0.0025, 0.109, 0.4863], ["Sc", "4a", 0, 0, 0], ["Sc", "4c", 0.0307, 0.25, 0.9324], ["O", "4c", 0.3506, 0.25, 0.8426], ["O", "8d", 0.0094, 0.6372, 0.9509], ["O", "8d", 0.2481, 0.0076, 0.7478]], "relaxed_in": "r²SCAN", "before_relaxation": {"source": "a calculated one from the Alexandria database", "space_group": "Pnma", "cell": {"a": 5.974, "b": 16.517, "c": 6.131}, "sites": [["Ba", "8d", 0.0023, 0.1095, 0.4846], ["Sc", "4a", 0, 0, 0], ["Sc", "4c", 0.0326, 0.25, 0.9308], ["O", "4c", 0.354, 0.25, 0.8444], ["O", "8d", 0.0093, 0.6379, 0.9518], ["O", "8d", 0.2475, 0.0074, 0.7471]]}}, "notes_on_the_results": {"notes": ["Through its 8 O, Ba shares faces with 3 Ba and 3 Sc, edges with 2 Sc, and corners with 9 Ba and 3 Sc. Through its 6 O, Sc1 shares faces with 6 Ba, edges with 2 Ba, and corners with 6 Sc (Sc–O–Sc 150 to 173°). Through its 4 O, Sc2 shares edges with 2 Ba, and corners with 6 Ba and 4 Sc (Sc–O–Sc 139 to 150°).", "Another structure of this formula, one from the Materials Project in space group Pbam, lies 15 meV per atom below the crystal. That structure has a formation energy of −3.423 eV per atom and 15.6 Å³ per atom, and is listed with 18 atoms in its primitive cell. On its own mesh of k-points, that structure's gap is 3.2 eV in r²SCAN.", "No moments survive from a start with parallel spins.", "The band gap is direct, at Γ."]}, "run_times": {"relaxation_and_ground_state": ["The learned potential PET-MAD, first guess at the structure, which DFT may not use (36 atoms): 17 s on 4 vCPUs (AMD EPYC).", "r²SCAN single point, 2 runs (36 atoms): 15 s (72 k-points) and 18 s (18 k-points, spin-polarised) on 16 vCPUs (AMD EPYC).", "r²SCAN relaxation (36 atoms, 18 k-points, 6 steps): 17 s on 16 vCPUs (AMD EPYC).", "r²SCAN single point with band energies (36 atoms, 18 k-points, bands at 48 k-points): 22 s on 16 vCPUs (AMD EPYC).", "r²SCAN single point with band energies (36 atoms, 18 k-points, bands at 4 k-points): 27 s on 4 vCPUs (AMD EPYC).", "Together these used 22 vCPU-minutes."]}}